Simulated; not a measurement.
{"formula": "C22H18N2O4", "space_group": "P-1", "property": "relaxed structure and formation energy", "method": {"name": "r²SCAN+rVV10", "program": "dft", "known_error": "On molecular and organic crystals with hydrogen in our tests, none with a Hubbard U, it put 14 formation energies 0.1 eV per atom below their measured enthalpies, and made volumes 5% too small, on average. Its competing phases and elements may have used any of our builds. Put on one zero, their energies agreed within 0.13 meV per atom in nine of ten, but about one magnetic run in fifty ended in another state."}, "notes": ["The hull is built from a list of measured and predicted phases of these elements, in the same method. Most of those were relaxed by a learned potential and then loosely by DFT, which in a few left the potential's cell as it was.", "The formation energy leaves out zero-point energy, which matters with so much hydrogen.", "The cohesive energy is relative to free atoms, and not to free molecules.", "An organic compound can lie far above the hull and still keep, since its bonds change only over high barriers.", "The groups are judged by their atoms' distances, and leave out bonds to metals.", "A label such as C1 counts that element's sites, in the structure's order.", "The formation energy is relative to graphite, H₂ molecules, O₂ molecules and N₂ molecules.", "Our list of phases has no other structure of this formula, so none was compared.", "In a crystal of molecules, the gap in r²SCAN+rVV10 was typically 35 to 45% narrower than by G₀W₀ in our tests."], "structure": {"cell": {"a": 3.728, "b": 10.588, "c": 11.792, "alpha": 67, "beta": 91.43, "gamma": 88.18}, "sites": [["C", "2i", 0.0104, 0.0358, 0.4395], ["C", "2i", 0.1725, 0.9789, 0.3553], ["C", "2i", 0.2223, 0.1702, 0.9544], ["C", "2i", 0.247, 0.3005, 0.9511], ["C", "2i", 0.3054, 0.403, 0.3605], ["C", "2i", 0.3355, 0.5351, 0.3525], ["C", "2i", 0.3408, 0.1427, 0.8539], ["C", "2i", 0.3913, 0.4034, 0.848], ["C", "2i", 0.4254, 0.5402, 0.8365], ["C", "2i", 0.4253, 0.365, 0.2652], ["C", "2i", 0.4891, 0.6341, 0.2489], ["H", "2i", 0.0844, 0.8576, 0.6026], ["H", "2i", 0.1188, 0.0896, 0.0338], ["H", "2i", 0.1598, 0.3243, 0.0279], ["H", "2i", 0.1872, 0.3271, 0.4403], ["H", "2i", 0.2433, 0.5663, 0.4246], ["H", "2i", 0.3279, 0.041, 0.8524], ["H", "2i", 0.3288, 0.5694, 0.9093], ["H", "2i", 0.3571, 0.813, 0.3383], ["H", "2i", 0.3959, 0.261, 0.2711], ["O", "2i", 0.2419, 0.0546, 0.2498], ["O", "2i", 0.238, 0.8453, 0.4034], ["N", "2i", 0.4808, 0.2359, 0.7567]], "relaxed_in": "r²SCAN+rVV10", "before_relaxation": {"source": "a measured one from the Crystallography Open Database", "space_group": "P-1", "cell": {"a": 3.829, "b": 10.669, "c": 12.007, "alpha": 67.07, "beta": 89.42, "gamma": 87.23}, "sites": [["C", "2i", 0.0016, 0.0339, 0.4412], ["C", "2i", 0.1509, 0.978, 0.3546], ["C", "2i", 0.225, 0.1761, 0.953], ["C", "2i", 0.2463, 0.3046, 0.9488], ["C", "2i", 0.3048, 0.4042, 0.359], ["C", "2i", 0.332, 0.5341, 0.3508], ["C", "2i", 0.3498, 0.1476, 0.8547], ["C", "2i", 0.3918, 0.4066, 0.8464], ["C", "2i", 0.4247, 0.5423, 0.8345], ["C", "2i", 0.4266, 0.3656, 0.2651], ["C", "2i", 0.4853, 0.6323, 0.2477], ["H", "2i", 0.0978, 0.8756, 0.5905], ["H", "2i", 0.1276, 0.107, 0.0211], ["H", "2i", 0.1635, 0.3261, 0.0144], ["H", "2i", 0.2029, 0.3389, 0.4286], ["H", "2i", 0.2481, 0.5592, 0.4144], ["H", "2i", 0.332, 0.0577, 0.8581], ["H", "2i", 0.3418, 0.5696, 0.8969], ["H", "2i", 0.345, 0.818, 0.3403], ["H", "2i", 0.4044, 0.2747, 0.2716], ["O", "2i", 0.1859, 0.0501, 0.2488], ["O", "2i", 0.2411, 0.8479, 0.4026], ["N", "2i", 0.4899, 0.2379, 0.7583]]}}, "values": {"formation_energy_eV_per_atom": -0.18, "energy_above_hull_meV_per_atom": 192, "cohesive_energy_eV_per_atom": 5.24, "band_gap_eV": 2.75, "gap_is_direct": false, "least_direct_gap_eV": 3.02, "density_g_per_cm3": 1.45, "volume_Å3_per_atom": 9.3, "magnetic_order": "none", "covalent_groups_of_non_metals_per_formula_unit": {"C4H4O4": 1, "C9H7N": 2}, "dimensions_of_bonding": 0, "is_polar": false, "nearest_neighbours_Å": {"H–O": 1.06, "C–H": 1.08, "C–O": 1.23, "C–N": 1.32, "C–C": 1.33}, "neighbours": {"C1, C3, C4, C5, C6, C9 and C10": "1 H at 1.08 to 1.09 Å and 2 C at 1.33 to 1.48 Å (C–C–C 119 to 123°)", "C2": "2 O at 1.23 and 1.31 Å (124° apart) and 1 C at 1.48 Å", "C7": "1 H at 1.09 Å, 1 N at 1.32 Å and 1 C at 1.40 Å (N–C–C 123°)", "C8": "3 C (2 at 1.41 and 1 at 1.43 Å)", "C11": "1 N at 1.36 Å and 2 C at 1.41 and 1.43 Å", "H1, H2, H3, H4, H5, H6, H7 and H9": "1 C at 1.08 to 1.09 Å", "H8": "1 O at 1.06 Å, facing 1 N at 1.53 Å (O–H···N 178°)", "O1": "1 C at 1.23 Å", "O2": "1 H at 1.06 Å and 1 C at 1.31 Å", "N": "2 C at 1.32 and 1.36 Å (119° apart)"}, "lowest_mixture_of_other_formulas": [{"formula": "C", "share_of_atoms": 0.457}, {"formula": "NH3·H2O", "space_group": "Pbca", "share_of_atoms": 0.304, "formation_energy_eV_per_atom": -0.675}, {"formula": "H2O", "space_group": "R-3", "share_of_atoms": 0.13, "formation_energy_eV_per_atom": -1.067, "structure_is_from": "the Materials Project"}, {"formula": "CH4", "space_group": "I-43m", "share_of_atoms": 0.109, "formation_energy_eV_per_atom": -0.258, "structure_is_from": "the Materials Project"}], "energy_above_that_mixture_meV_per_atom": 192}, "measured": ["Measured at 150 K: a = 3.829 Å, b = 10.669 Å, c = 12.007 Å, α = 67.07°, β = 89.42° and γ = 87.23° (CrystEngComm, 2012; COD 7207461). The relaxed volume is 5.2% smaller. In the measured cell, the relaxed fractional coordinates put every atom within 0.23 Å of its measured place.", "Measured: volume 9.81 Å³/atom (150 K, diffraction).", "Measured: volume 9.81 Å³/atom (193 K, diffraction)."], "notes_on_the_results": {"notes": ["DFT reaches this structure both by itself and after a learned potential has taken the relaxation's first steps. No distortion of lower symmetry was looked for, except any that an order of spins or orbitals brings, so the crystal may be unstable against one.", "Its volume ends 5% smaller than in the measured structure from which it began. The calculation leaves out thermal and zero-point expansion.", "The strongest bonds, judged by their lengths, form separate C₉H₇N and C₄H₄O₄ groups, and the shortest contact between those is H–N at 1.53 Å. Between atoms other than H it is O–N at 2.59 Å.", "No moments survive from a start with parallel spins.", "The band gap is indirect, from the zone-boundary point k = (0, 0, 0.5) to the zone-boundary point k = (0.5, 0.5, 0). The least direct gap lies at Γ. Here k is in the reciprocal axes of the conventional cell."]}, "run_times": {"relaxation_and_ground_state": ["The learned potential PET-MAD, first guess at the structure, which DFT may not use (46 atoms): 20 s on 4 vCPUs (Intel Xeon).", "r²SCAN+rVV10 single point, 2 runs (46 atoms, 20 k-points, spin-polarised): 10 to 11 s each on 16 vCPUs (Intel Xeon).", "r²SCAN+rVV10 relaxation, 5 runs (46 atoms): from 10 s (24 k-points, 2 steps) to 37 s (20 k-points, 16 steps) on 16 vCPUs, summing to 1.9 min.", "r²SCAN+rVV10 single point with band energies, 2 runs (46 atoms, 24 k-points): 11 s (bands at 38 k-points) and 27 s (bands at 106 k-points) on 16 vCPUs (Intel Xeon).", "Together these used 47 vCPU-minutes."]}}